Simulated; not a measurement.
{"formula": "La2Pd6P3", "space_group": "P-62m", "property": "optical response and colour of a metal", "method": {"name": "r²SCAN", "program": "dft", "known_error": "In our tests on 21 metals, its reflectance near 633 nm missed the measured one by 4 percentage points in the median, but by 19 to 28 in copper, TiN and AuAl₂, and in an earlier test by 38 in VN."}, "notes": ["The spectrum is that of independent particles, without local fields or spin–orbit coupling. The free electrons' damping isn't calculated, but taken as 0.1 eV. The transitions between bands are smeared by 0.1 eV, and their lifetimes, which would smooth peaks and dips, are left out.", "A reflectance is a flat surface's at normal incidence, and the colour is that of its mirror reflection in daylight. They and ε are means over polarisations. The film is free-standing and has that mean ε, and the sunlight is AM1.5G. The sphere is far smaller than the wavelength, and a value for a range is a mean over photon energy.", "r²SCAN misplaces the f levels of La, so the transitions from or to them are unreliable.", "The lowest plasmon is taken as the first energy at which ε₁ rises through zero with an ε₂ under 2, or under 5 if that zero is sharp. The strongest peak of energy loss can lie far higher."], "values": {"unscreened_plasma_energy_of_free_electrons_eV": 2.85, "least_unscreened_plasma_energy_over_polarisations_eV": 2.67, "polarisation_of_plasmon_and_onset": "along c", "lowest_plasmon_eV": 7.21, "interband_onset_eV": null, "reflectance_percent": {"450 nm": 50, "550 nm": 54, "633 nm": 51, "650 nm": 51}, "permittivity_at_633_nm": {"ε1": 2.9, "ε2": 19}, "interband_ε2": {"0.5 eV": 58, "0.75 eV": 33, "1 eV": 27, "1.25 eV": 29, "1.5 eV": 21, "2 eV": 19, "3 eV": 11, "5 eV": 6.6}, "colour_CIELAB": {"L*": 77, "a*": -3, "b*": 3, "C*": 4}, "sunlight_absorbed_by_an_opaque_piece_percent": 46, "daylight_through_a_10_nm_film_percent": 24, "width_of_hyperbolic_range_eV": 0.0, "absorption_of_a_small_sphere_in_water_um2_per_um3": {"400 to 700 nm": 17, "700 to 1350 nm": 5.9}, "mean_interband_ε2_from_800_to_2500_nm": 30}, "structure": {"cell": {"a": 7.368, "c": 4.246}, "sites": [["La", "2c", "1/3", "2/3", 0], ["Pd", "3f", 0.2115, 0, 0], ["Pd", "3g", 0.6897, 0, 0.5], ["P", "3g", 0.3594, 0, 0.5]], "relaxed_in": "r²SCAN", "starting_structure": "a calculated one from the Alexandria database"}, "ground_state": {"method": "r²SCAN", "program": "dft", "energy_above_hull_meV_per_atom": 25, "magnetic_order": "none"}, "notes_on_the_results": {"notes": ["The free electrons' plasma energy is 2.85 eV (2.7 across c and 3.2 along c). The plasmon is given for light polarised along c, where the crystal conducts best. That polarisation's ε₁ first rises through zero at 1.33 eV, but with an ε₂ of 9.9 that is too damped to count as a plasmon. The lowest zero that is sharp, or has little loss, is the plasmon at 7.21 eV. By axis, the lowest plasmons are: none under 8 eV (a zero at 0.68 eV is too damped) across c and 7.21 eV (a zero at 1.33 eV is too damped) along c.", "For light polarised along c, the ε₂ of the transitions between bands is already over 1 at 0.3 eV, the lowest energy that is looked at, so no onset is given. A clear window, in which it stays under 1 just above the plasmon, is looked for only where the plasmon lies under 5 eV.", "At 633 nm, depending on the polarisation, it reflects 49% across c and 53% along c, a contrast of 4 points.", "The absorption of a small sphere of it in water has no strong, clear peak between 0.5 and 5 eV, but rises to 60 μm² per μm³ by 5 eV. The sphere's plasmon needs ε₁ near −3.5 and a small ε₂.", "From 0.69 eV to 1.33 eV, ε₁ is negative for one polarisation and positive for another, and that is the widest of several such stretches. But to count as hyperbolic it has to be larger in size than ε₂ in both, and no such range is 0.05 eV wide. Within that stretch it comes nearest at 0.93 eV, where ε is 14 + 30i across c and −18 + 27i along c."]}, "run_times": {"this_property": ["r²SCAN single point with independent-particle optics (11 atoms, 360 k-points, 187 bands, k·p interpolation between the k-points): 2.7 min on 4 vCPUs (AMD EPYC)."]}}